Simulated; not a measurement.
{"formula": "Ca5Sn3Br", "space_group": "C2/m", "property": "relaxed structure and formation energy", "method": {"name": "r²SCAN", "program": "dft", "known_error": "On alloys and other crystals with few anions or none in our tests, it missed measured formation enthalpies by 0.05 eV per atom and volumes by 1.5% on average. Its competing phases and elements may have used any of our builds. Put on one zero, their energies agreed within 0.13 meV per atom in nine of ten, but about one magnetic run in fifty ended in another state."}, "notes": ["A learned potential took the relaxation's first steps, and DFT finished it. No distortion of lower symmetry was looked for, except any that an order of spins or orbitals brings, so the crystal may be unstable against one.", "The values with spin–orbit coupling rest on a further run, with no atom moved. All the others leave it out.", "The hull is built from a list of measured and predicted phases of these elements, in the same method. Most of those were relaxed by a learned potential and then loosely by DFT, which in a few left the potential's cell as it was.", "A label such as Ca1 counts that element's sites, in the structure's order.", "The formation energy is relative to fcc Ca, grey Sn and solid Br₂."], "caution": "Some of these results are doubtful; see the notes after them.", "values": {"formation_energy_eV_per_atom": -1.014, "energy_above_hull_meV_per_atom": 5, "cohesive_energy_eV_per_atom": 3.41, "band_gap_eV": 0.12, "gap_is_direct": false, "least_direct_gap_eV": 0.37, "density_g_per_cm3": 3.94, "volume_Å3_per_atom": 29.8, "magnetic_order": "none", "formation_energy_with_spin_orbit_eV_per_atom": -1.014, "band_gap_with_spin_orbit_eV": 0.11, "least_direct_gap_with_spin_orbit_eV": 0.34, "dimensions_of_bonding": 3, "is_polar": false, "nearest_neighbours_Å": {"Ca–Br": 2.93, "Sn–Sn": 3.11, "Ca–Sn": 3.14}, "neighbours": {"Ca1": "6 Sn (2 at 3.29, 2 at 3.36 and 2 at 3.65 Å) and 6 Ca (2 at 3.49, 2 at 3.86 and 2 at 3.90 Å)", "Ca2": "6 Sn (2 at 3.16, 2 at 3.38 and 2 at 3.46 Å) and 4 Ca (2 at 3.49 and 2 at 3.72 Å)", "Ca3": "2 Br at 2.96 and 3.15 Å, 5 Sn (4 at 3.21 to 3.42 and 1 at 4.01 Å) and 2 Ca at 3.72 Å", "Ca4": "2 Br at 2.93 and 3.12 Å, 4 Sn at 3.14 to 3.40 Å and 5 Ca at 3.86 to 4.04 Å [1 more Sn at 4.08 Å]", "Sn1": "1 Sn at 3.11 Å and 9 Ca (8 at 3.21 to 3.46 and 1 at 4.01 Å)", "Sn2": "8 Ca at 3.14 to 3.65 Å and 1 Sn at 3.22 Å [1 more Ca at 4.08 Å]", "Br1": "6 Ca (2 at 2.96 and 4 at 3.12 Å) [BrCa₆ octahedron, angles 86 to 94°]", "Br2": "6 Ca (4 at 2.93 and 2 at 3.15 Å) [BrCa₆ octahedron, angles 87 to 93°]"}, "lowest_mixture_of_other_formulas": [{"formula": "Ca2Sn", "space_group": "Pnma", "share_of_atoms": 0.5, "formation_energy_eV_per_atom": -0.766, "structure_is_from": "the Materials Project"}, {"formula": "CaSn", "space_group": "Cmcm", "share_of_atoms": 0.333, "formation_energy_eV_per_atom": -0.75, "structure_is_from": "the Materials Project"}, {"formula": "CaBr2", "space_group": "R-3m", "share_of_atoms": 0.167, "formation_energy_eV_per_atom": -2.313, "structure_is_from": "Alexandria"}], "energy_above_that_mixture_meV_per_atom": 5}, "structure": {"cell": {"a": 9.524, "b": 16.288, "c": 6.933, "beta": 93.95}, "sites": [["Ca", "4g", 0, 0.3222, 0], ["Ca", "4h", 0, 0.3459, 0.5], ["Ca", "4i", 0.2641, 0, 0.2502], ["Ca", "8j", 0.133, 0.1309, 0.739], ["Sn", "4i", 0.4046, 0, 0.8089], ["Sn", "8j", 0.2032, 0.2032, 0.3012], ["Br", "2a", 0, 0, 0], ["Br", "2c", 0, 0, 0.5]], "relaxed_in": "r²SCAN", "before_relaxation": {"source": "a guess, made by putting other elements into another crystal's structure, and relaxing or resizing it with learned potentials", "space_group": "P-1", "cell": {"a": 6.825, "b": 9.478, "c": 9.489, "alpha": 119.6, "beta": 92.37, "gamma": 91.5}, "sites": [["Ca", "2i", 0.0004, 0.6561, 0.3443], ["Ca", "2i", 0.2407, 0.7351, 0.7356], ["Ca", "2i", 0.2472, 0.0008, 0.2642], ["Ca", "2i", 0.2468, 0.2629, 0.0008], ["Ca", "2i", 0.4999, 0.324, 0.6767], ["Sn", "2i", 0.1994, 0.5967, 0.0027], ["Sn", "2i", 0.2009, 0.0022, 0.597], ["Sn", "2i", 0.3078, 0.4024, 0.4022], ["Br", "1a", 0, 0, 0], ["Br", "1d", 0.5, 0, 0]]}}, "notes_on_the_results": {"notes": ["With a gap as narrow as this crystal's, r²SCAN can put the wrong valley lowest, as it does in Ge.", "The crystal's relaxation began in space group P-1 with 18 atoms in the primitive cell, and ended within 0.03 Å of the higher symmetry of space group C2/m.", "The CaBr₂ in the mixture lies 8 meV per atom below a measured form, which is in space group Pnnm (COD 4031227).", "No other structure of this formula was found to lie lower.", "No moments survive from a start with parallel spins.", "The band gap is indirect, from the zone-boundary point k = (0, 1, 0.5) to a point near k = (0.2, 0.01, 0.41). The least direct gap lies at a point near k = (0.29, 0.05, 0.41). Here k is in the reciprocal axes of the conventional cell.", "In r²SCAN, a gap as narrow as this crystal's is often half the real one, or less."]}, "run_times": {"relaxation_and_ground_state": ["The learned potential PET-MAD, first guess at the structure, which DFT may not use (18 atoms): 8 s on 4 vCPUs (AMD EPYC).", "r²SCAN single point, 4 runs (18 atoms): from 7 s (36 k-points, light settings) to 13 s (24 k-points, spin-polarised) on 16 vCPUs (Intel Xeon), summing to 42 s.", "r²SCAN relaxation, 2 runs (18 atoms): 9 s (80 k-points, 2 steps) and 13 s (45 k-points, 7 steps) on 16 vCPUs (AMD EPYC).", "r²SCAN single point with band energies, 3 runs (18 atoms, 60 k-points): from 18 s (bands at 44 k-points) to 43 s (bands at 38 k-points) on 16 vCPUs (Intel Xeon), summing to 98 s.", "r²SCAN+SOC single point with band energies (18 atoms, 36 k-points, bands at 15 k-points): 19 s on 16 vCPUs (AMD EPYC).", "Together these used 49 vCPU-minutes."]}}